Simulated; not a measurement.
{"formula": "C7H14INaO6", "space_group": "C222_1", "property": "refractive index and optical absorption", "method": {"name": "r²SCAN+rVV10 by independent particles, moved to HSE06's gap, without excitons, local fields, phonons or spin–orbit coupling", "program": "dft", "known_error": "In our tests on 54 crystals with direct gaps over 1.2 eV, it missed the refractive index measured below the gap by 3% on average, while Abbe numbers were about a quarter too high, and absorption near the edge was often only half the measured."}, "notes": ["Local fields would lower the index and the absorption most for light polarised perpendicular to its layers. In our tests on four layered semiconductors, that index less the one within the layers was 0.2 to 0.6 too high, so a large birefringence may be half the real one, and a small one many times too small or of the wrong sign. If p, d or f levels of I form a band edge, spin–orbit coupling mixes them, which can shrink the spread between polarisations.", "The onsets share the error of HSE06's gap. In our tests on 19 crystals other than halides to which it gave over 6 eV, HSE06 missed the measured gap, mostly an edge of absorption, by 0.65 eV on average, and was usually too narrow.", "The remaining notes are on the crystal's structure and ground state.", "The gap in r²SCAN+rVV10 is typically 20 to 30% too narrow, by our tests.", "With spin–orbit coupling a gap in r²SCAN+rVV10 is usually too narrow, so it needn't be nearer the real one than the gap without."], "caution": "Some of these results are doubtful; see the notes after them.", "structure": {"cell": {"a": 6.847, "b": 11.26, "c": 15.3}, "sites": [["Na", "4b", 0, 0.2142, 0.25], ["H", "8c", -0.0127, 0.0351, 0.1209], ["H", "8c", 0.0298, 0.1918, 0.6298], ["H", "8c", 0.0421, 0.3878, 0.1011], ["H", "8c", 0.0582, 0.3921, 0.6968], ["H", "8c", 0.2214, 0.0528, 0.7408], ["H", "8c", 0.2308, 0.2566, 0.4436], ["H", "8c", 0.2405, 0.0862, 0.9465], ["C", "4b", 0, 0.6626, 0.25], ["C", "8c", 0.0885, 0.0594, 0.7806], ["C", "8c", 0.1078, 0.1719, 0.8365], ["C", "8c", 0.2316, 0.3376, 0.4039], ["O", "8c", 0.0507, 0.3512, 0.3589], ["O", "8c", 0.0848, 0.0453, 0.167], ["O", "8c", 0.1584, 0.2674, 0.7782], ["I", "4a", 0.7477, 0, 0]], "relaxed_in": "r²SCAN+rVV10", "starting_structure": "a measured one from the Crystallography Open Database"}, "values": {"refractive_index_at_long_wavelengths": 1.6, "electronic_permittivity": 2.56, "refractive_index_at_589_nm": 1.62, "refractive_index_at_589_nm_by_polarisation": {"along a": 1.62, "along b": 1.61, "along c": 1.63}, "birefringence_at_long_wavelengths": 0.022, "birefringence_at_589_nm": 0.023, "abbe_number": 48, "onset_of_direct_absorption_at_1_per_μm_eV": 6.23, "onset_above_band_gap_eV": 0.0, "onset_of_direct_absorption_at_10_per_μm_eV": 6.6, "direct_absorption_at_589_nm_per_μm": 0, "efficiency_of_an_ideal_solar_cell_0.5_μm_thick_by_direct_absorption_percent": 0.0}, "ground_state": {"method": "r²SCAN+rVV10", "program": "dft", "energy_above_hull_meV_per_atom": 199, "magnetic_order": "none"}, "notes_on_the_results": {"notes": ["Every transition is moved up by 0.83 eV, which makes the least direct gap 6.23 eV, as in HSE06. That is also its band gap.", "The transition across r²SCAN+rVV10's least direct gap, at Γ, is allowed: its Kane energy 2|p|²/m is 1.01 eV, as a mean over polarisations (0.00 along a, 2.9 along b and 0.12 along c). Several states lie at each end, and the Kane energy is summed over those at one end.", "Some polarisation reaches 1 per μm at 6.23 eV, and at 6.53 eV all of them do, a spread of 0.30 eV. By axis, it is first reached at 6.50 eV along a, 6.23 eV along b and 6.53 eV along c.", "Up to 13 eV, the mean ε₂, smoothed by 0.1 eV, has a peak of 2.6 at 8.2 eV.", "Spin–orbit coupling, which is left out, narrows the least direct gap by 0.19 eV, and may move the onsets by as much."]}, "run_times": {"this_property": ["HSE06 single point with band energies (58 atoms, 12 k-points, bands at 3 k-points): 53 s on 16 vCPUs (AMD EPYC).", "r²SCAN+rVV10 single point with independent-particle optics, 2 runs (58 atoms, 32 k-points): 37 s (1 k-point for the optics, 95 empty bands) and 8.9 min (142 empty bands, k·p interpolation between the k-points) on 16 vCPUs (AMD EPYC).", "Together these used 2.8 vCPU-hours."]}}